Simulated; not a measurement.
{"formula": "NaYMnWO6", "space_group": "P2_1", "property": "band gap", "method": {"name": "HSE06, without phonons or spin–orbit coupling, but for the values that name the coupling", "program": "dft", "known_error": "In our tests on 44 magnetic insulators of 3d metals, HSE06 missed the measured gap, mostly an edge of absorption, by 0.7 eV on average, and was usually too wide."}, "notes": ["Whether the gap is direct is judged in the zone of the magnetic cell, which is twice as large as the crystal's primitive cell and folds its bands.", "Excitations within a partly filled d shell can absorb light far below this gap.", "That is with the moments along c, and is only an estimate, since a magnet's band edges may be other states in the two methods.", "The remaining notes are on the crystal's structure and ground state.", "r²SCAN+U can choose the wrong magnetic order, or give one to a crystal that really has none."], "caution": "The crystal's structure or ground state is in some doubt; see the notes after the results.", "structure": {"cell": {"a": 5.393, "b": 5.586, "c": 7.897, "beta": 90.22}, "sites": [["Na", "2a", 0.2483, 0, 0.499], ["Y", "2a", 0.234, 0.1001, 0.9989], ["Mn", "2a", 0.2519, 0.545, 0.7432], ["W", "2a", 0.263, 0.5346, 0.2594], ["O", "2a", 0.0306, 0.8428, 0.8193], ["O", "2a", 0.0689, 0.808, 0.1792], ["O", "2a", 0.1694, 0.5729, 0.48], ["O", "2a", 0.3637, 0.4923, 0.0066], ["O", "2a", 0.4092, 0.2303, 0.2844], ["O", "2a", 0.4395, 0.1994, 0.724]], "relaxed_in": "r²SCAN+U (U = 1.7 eV on Mn and 3 eV on W)", "starting_structure": "a calculated one from the Materials Project"}, "values": {"band_gap_eV": 3.45, "gap_type": "direct", "least_direct_gap_eV": 3.45, "band_gap_with_spin_orbit_eV": 3.33, "sizes_of_the_largest_moments_within_atomic_spheres_μB": {"Mn": 4.17}}, "ground_state": {"method": "r²SCAN+U", "program": "dft", "energy_above_hull_meV_per_atom": 0, "band_gap_eV": 2.62, "band_gap_with_spin_orbit_eV": 2.49, "magnetic_order": "antiferromagnetic"}, "notes_on_the_results": {"notes": ["The gap with spin–orbit coupling is HSE06's, less the 0.12 eV that the coupling takes from the gap in r²SCAN+U on this structure.", "The remaining notes are on the crystal's structure and ground state.", "The ground state's band edges weren't searched for again with spin–orbit coupling, so its gap with that may be too wide."]}, "run_times": {"this_property": ["HSE06 single point with band energies (40 atoms, 16 k-points, bands at 2 k-points, spin-polarised): 2.4 min on 32 vCPUs (AMD EPYC)."]}}